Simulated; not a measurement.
{"formula": "Tl3BiCl6", "space_group": "P4_2/m", "property": "Bader charges", "method": {"name": "r²SCAN+rVV10, with Bader's analysis of the density", "program": "our DFT code", "known_error": "In our tests on over 100 crystals, our DFT code's and VASP's mean charges of an element differed by 0.01 e in the median, and by about 0.3 e at most, in perchlorates, where our DFT code's match a calculation with all the electrons."}, "notes": ["A Bader charge is not an oxidation state: in a salt it's usually smaller, and in an alloy it also counts how the atoms share the space.", "Our own script averages the atoms' charges, and gives any maximum of the density on a bond between two like atoms of a non-metal or metalloid to those atoms.", "The values leave out spin–orbit coupling.", "The remaining notes are on the crystal's structure and ground state.", "Without spin–orbit coupling, the gap in r²SCAN+rVV10 of a compound of Pb, Bi or Po can be far wider than the real one, as it is in PbTe and Bi₂Te₃.", "With spin–orbit coupling a gap in r²SCAN+rVV10 is usually too narrow, so it needn't be nearer the real one than the gap without."], "values": {"mean_charges_e": {"Tl": 0.77, "Bi": 1.74, "Cl": -0.67}, "mean_basin_volumes_Å3": {"Tl": 30.1, "Bi": 19.7, "Cl": 30.0}}, "structure": {"cell": {"a": 8.875, "c": 7.368}, "sites": [["Tl", "2a", 0, 0, 0], ["Tl", "4j", 0.4166, 0.2327, 0], ["Bi", "2c", 0, 0.5, 0], ["Cl", "4j", 0.2982, 0.5659, 0], ["Cl", "8k", 0.0676, 0.294, 0.2573]], "relaxed_in": "r²SCAN+rVV10", "starting_structure": "a calculated one from the Materials Project"}, "ground_state": {"method": "r²SCAN+rVV10", "program": "our DFT code", "energy_above_hull_meV_per_atom": 11, "magnetic_order": "none"}, "run_times": {"this_property": ["Our DFT code, r²SCAN+rVV10 single point with Bader charges (20 atoms, 72 k-points): 14 s on 16 vCPUs (AMD EPYC)."]}}